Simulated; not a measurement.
{"formula": "RuPt", "space_group": "R-3m", "property": "band gap", "method": {"name": "HSE06, without phonons or spin–orbit coupling", "program": "dft", "known_error": "In our tests HSE06 closed several narrow gaps, of up to 0.3 eV, and an optical one of 0.75 eV. A zero can also be false where the real crystal has a lower symmetry."}, "caution": "The crystal's structure or ground state is in some doubt; see the notes after the results.", "structure": {"cell": {"a": 2.717, "c": 27.117}, "sites": [["Ru", "6c", 0, 0, 0.1292], ["Pt", "6c", 0, 0, 0.3778]], "relaxed_in": "r²SCAN", "starting_structure": "a calculated one from the Alexandria database"}, "values": {"band_gap_eV": 0.0, "band_gap_with_spin_orbit_eV": null}, "ground_state": {"method": "r²SCAN", "program": "dft", "energy_above_hull_meV_per_atom": 26, "band_gap_eV": 0.0, "band_gap_with_spin_orbit_eV": 0.0, "magnetic_order": "none"}, "notes_on_the_results": {"notes": ["HSE06 with spin–orbit coupling wasn't run, since so plain a metal would have no gap with it either.", "The remaining notes are on the crystal's structure and ground state.", "The crystal lies 26 meV per atom above another structure of this formula, one from Alexandria in space group P4/nmm."]}, "run_times": {"this_property": ["HSE06 single point with band energies (4 atoms, 256 k-points, bands at 5 k-points): 26 s on 16 vCPUs (Intel Xeon)."]}}